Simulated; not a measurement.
{"material": "amorphous Lu₂Si₂O₇ on 4H-SiC", "family": "amorphous insulators on GaN and silicon carbide", "design": {"channel": "4H-SiC", "host": "Si", "guest": "Lu", "share": 0.5, "nitrogen": 0}, "what": "one periodic stack of amorphous Lu₂Si₂O₇ and 4H-SiC(0001), with two interfaces", "formula": "Lu18C120H24O75Si138", "method": "Quenched from the melt with the learned potential PET-MAD, and partly relaxed in r²SCAN with the channel's inner planes held. The barriers use this stack's line-up, HSE06 edges for the channel, and dielectric-dependent PBE0 edges for the vibrating glass. The channel is two mirrored halves, whose backs are capped with hydrogen and face each other across a gap.", "check_against_measurements": {"summary": "Barriers for holes were compared with 18 photoemission values from three groups, mostly of simple oxides on GaN. A change of insulator within one group's values was 0.63 eV off, against 1.03 eV for predicting no change, but among the metal oxides alone it was hardly better than predicting no change. Barriers for electrons failed the same check (1.6 eV off, no better than no change), and oxynitrides, the interface's own dipole and the other properties are unchecked.", "properties": {"barrier for holes": {"bar": "missed, with an error in a change of 0.63 eV, where 0.5 was allowed and predicting no change gives 1.03", "least_change_taken_as_resolved": "0.65 eV"}}, "failed": {"barrier for electrons": "an error in a change of 1.63 eV, against a bar of 0.50 and 1.60 for predicting no change"}}, "known_limit": "Against 12 measured cases on GaN and SiC, ten of this method's conduction edges were within about 0.8 eV, as often high as low. MgO's was about 3 eV too low, and that of an oxide of Al and Ti 1.5 eV too high. So a change in the barrier for electrons between insulators was no better than predicting none.", "caveats": ["By our own rule, a cell is partly crystallised if its cations' strongest Bragg peak is over half a perfect crystal's. Glassy ones have 0.15 to 0.4 of it, and some lie between.", "The hybrid's gaps of these glasses can miss those of real films by about 2 eV either way. Silica's is 9.9 eV against a measured 8.9 (Afanas'ev and Stesmans, 2000), and MgO's barriers on GaN are 2.3 eV for holes and 0.1 for electrons, against a measured 1.2 and 2.8 (Supardan and colleagues, 2019)."], "against_photoemission": "This very pair wasn't compared. In the check's SiO₂ on 4H-SiC, the insulator's conduction edge over the channel's valence edge is 0.13 eV above one group's measured value, and the barrier for holes is 0.88 eV above one group's measured value. This design may miss by another amount.", "quench_ps": 13.8, "partly_crystallised": false, "strongest_bragg_peak_of_the_cations": 0.211, "barriers_ev": {"electrons": 1.786, "holes": 2.497}, "r2scan_gap_at_one_k_point_ev": 2.224, "largest_force_left_ev_angstrom": 0.119, "structure_from_learned_potential": {"lattice_angstrom": [[9.228, 5.328, 0.0], [-9.228, 5.328, 0.0], [0.0, 0.0, 44.797]], "sites_fractional": [["Si", 0.0033, 0.5021, 0.6094], ["Si", 0.1627, 0.8347, 0.6097], ["Si", 0.005, 0.0019, 0.6109], ["Si", 0.1652, 0.3337, 0.6119], ["Si", 0.3303, 0.6679, 0.6144], ["Si", 0.3316, 0.1692, 0.6107], ["Si", 0.4992, 0.5009, 0.6127], ["Si", 0.6676, 0.8376, 0.6133], ["Si", 0.4942, 0.0007, 0.6138], ["Si", 0.6749, 0.3369, 0.6113], ["Si", 0.8376, 0.6741, 0.612], ["Si", 0.8358, 0.1702, 0.6114], ["C", 0.1682, 0.6688, 0.5974], ["C", 0.3321, 0.0015, 0.5973], ["C", 0.167, 0.1694, 0.5969], ["C", 0.3343, 0.5031, 0.5988], ["C", 0.4987, 0.8352, 0.6], ["C", 0.5053, 0.3366, 0.5987], ["C", 0.6668, 0.6693, 0.5993], ["C", 0.835, 0.0025, 0.5989], ["C", 0.6651, 0.1659, 0.5985], ["C", 0.8357, 0.5049, 0.598], ["C", 0.9986, 0.8349, 0.5957], ["C", 0.9997, 0.3344, 0.5964], ["Si", 0.1674, 0.6668, 0.5553], ["Si", 0.3333, 0.0002, 0.5555], ["Si", 0.1664, 0.1669, 0.5553], ["Si", 0.3337, 0.501, 0.5562], ["Si", 0.4994, 0.8335, 0.5566], ["Si", 0.5013, 0.3341, 0.5558], ["Si", 0.6664, 0.6673, 0.5561], ["Si", 0.8335, 0.0004, 0.5559], ["Si", 0.6658, 0.1661, 0.5558], ["Si", 0.8334, 0.5009, 0.5553], ["Si", 0.9996, 0.8335, 0.5547], ["Si", 1.0, 0.3331, 0.555], ["C", 0.1667, 0.5, 0.5416], ["C", 0.3333, 0.8333, 0.5416], ["C", 0.1667, 1.0, 0.5416], ["C", 0.3333, 0.3333, 0.5416], ["C", 0.5, 0.6667, 0.5416], ["C", 0.5, 0.1667, 0.5416], ["C", 0.6667, 0.5, 0.5416], ["C", 0.8333, 0.8333, 0.5416], ["C", 0.6667, 1.0, 0.5416], ["C", 0.8333, 0.3333, 0.5416], ["C", 0.0, 0.6667, 0.5416], ["C", 0.0, 0.1667, 0.5416], ["Si", 0.1667, 0.5, 0.4993], ["Si", 0.3333, 0.8333, 0.4993], ["Si", 0.1667, 1.0, 0.4993], ["Si", 0.3333, 0.3333, 0.4993], ["Si", 0.5, 0.6667, 0.4993], ["Si", 0.5, 0.1667, 0.4993], ["Si", 0.6667, 0.5, 0.4993], ["Si", 0.8333, 0.8333, 0.4993], ["Si", 0.6667, 1.0, 0.4993], ["Si", 0.8333, 0.3333, 0.4993], ["Si", 0.0, 0.6667, 0.4993], ["Si", 0.0, 0.1667, 0.4993], ["C", 0.1667, 0.6667, 0.4853], ["C", 0.3333, 0.0, 0.4853], ["C", 0.1667, 0.1667, 0.4853], ["C", 0.3333, 0.5, 0.4853], ["C", 0.5, 0.8333, 0.4853], ["C", 0.5, 0.3333, 0.4853], ["C", 0.6667, 0.6667, 0.4853], ["C", 0.8333, 0.0, 0.4853], ["C", 0.6667, 0.1667, 0.4853], ["C", 0.8333, 0.5, 0.4853], ["C", 0.0, 0.8333, 0.4853], ["C", 0.0, 0.3333, 0.4853], ["Si", 0.1667, 0.6667, 0.4431], ["Si", 0.3333, 0.0, 0.4431], ["Si", 0.1667, 0.1667, 0.4431], ["Si", 0.3333, 0.5, 0.4431], ["Si", 0.5, 0.8333, 0.4431], ["Si", 0.5, 0.3333, 0.4431], ["Si", 0.6667, 0.6667, 0.4431], ["Si", 0.8333, 0.0, 0.4431], ["Si", 0.6667, 0.1667, 0.4431], ["Si", 0.8333, 0.5, 0.4431], ["Si", 0.0, 0.8333, 0.4431], ["Si", 0.0, 0.3333, 0.4431], ["C", 1.0, 0.5, 0.4292], ["C", 0.1667, 0.8333, 0.4292], ["C", 0.0, 0.0, 0.4292], ["C", 0.1667, 0.3333, 0.4292], ["C", 0.3333, 0.6667, 0.4292], ["C", 0.3333, 0.1667, 0.4292], ["C", 0.5, 0.5, 0.4292], ["C", 0.6667, 0.8333, 0.4292], ["C", 0.5, 1.0, 0.4292], ["C", 0.6667, 0.3333, 0.4292], ["C", 0.8333, 0.6667, 0.4292], ["C", 0.8333, 0.1667, 0.4292], ["Si", 1.0, 0.5, 0.3869], ["Si", 0.1667, 0.8333, 0.3869], ["Si", 0.0, 0.0, 0.3869], ["Si", 0.1667, 0.3333, 0.3869], ["Si", 0.3333, 0.6667, 0.3869], ["Si", 0.3333, 0.1667, 0.3869], ["Si", 0.5, 0.5, 0.3869], ["Si", 0.6667, 0.8333, 0.3869], ["Si", 0.5, 1.0, 0.3869], ["Si", 0.6667, 0.3333, 0.3869], ["Si", 0.8333, 0.6667, 0.3869], ["Si", 0.8333, 0.1667, 0.3869], ["C", 0.1667, 0.6667, 0.3728], ["C", 0.3333, 0.0, 0.3728], ["C", 0.1667, 0.1667, 0.3728], ["C", 0.3333, 0.5, 0.3728], ["C", 0.5, 0.8333, 0.3728], ["C", 0.5, 0.3333, 0.3728], ["C", 0.6667, 0.6667, 0.3728], ["C", 0.8333, 0.0, 0.3728], ["C", 0.6667, 0.1667, 0.3728], ["C", 0.8333, 0.5, 0.3728], ["C", 0.0, 0.8333, 0.3728], ["C", 0.0, 0.3333, 0.3728], ["H", 0.1667, 0.6667, 0.349], ["H", 0.3333, 0.0, 0.349], ["H", 0.1667, 0.1667, 0.349], ["H", 0.3333, 0.5, 0.349], ["H", 0.5, 0.8333, 0.349], ["H", 0.5, 0.3333, 0.349], ["H", 0.6667, 0.6667, 0.349], ["H", 0.8333, 0.0, 0.349], ["H", 0.6667, 0.1667, 0.349], ["H", 0.8333, 0.5, 0.349], ["H", 0.0, 0.8333, 0.349], ["H", 0.0, 0.3333, 0.349], ["Si", 0.9945, 0.5013, 0.9993], ["Si", 0.1697, 0.844, 0.9993], ["Si", 0.9961, 0.998, 0.9984], ["Si", 0.1622, 0.3337, 0.9972], ["Si", 0.3283, 0.6641, 0.9987], ["Si", 0.3312, 0.1706, 0.0001], ["Si", 0.496, 0.5019, 0.9992], ["Si", 0.6651, 0.8338, 0.0081], ["Si", 0.4987, 0.9966, 0.0014], ["Si", 0.6607, 0.3354, 0.0009], ["Si", 0.835, 0.6677, 0.0005], ["Si", 0.8296, 0.1698, 0.9985], ["C", 0.1642, 0.6711, 0.0125], ["C", 0.3347, 0.0042, 0.0142], ["C", 0.162, 0.1671, 0.0128], ["C", 0.3283, 0.4988, 0.013], ["C", 0.4958, 0.829, 0.0151], ["C", 0.4954, 0.3359, 0.0144], ["C", 0.6667, 0.6672, 0.0143], ["C", 0.832, 0.0029, 0.0136], ["C", 0.6636, 0.1676, 0.0141], ["C", 0.8295, 0.4999, 0.0146], ["C", 0.0005, 0.8352, 0.0139], ["C", 0.998, 0.3349, 0.0128], ["Si", 0.1658, 0.6674, 0.0555], ["Si", 0.3333, 0.001, 0.0563], ["Si", 0.166, 0.1672, 0.0555], ["Si", 0.3315, 0.4988, 0.0555], ["Si", 0.4987, 0.8322, 0.0574], ["Si", 0.4987, 0.3334, 0.0563], ["Si", 0.6666, 0.666, 0.057], ["Si", 0.8341, 0.0014, 0.0567], ["Si", 0.6664, 0.1675, 0.0561], ["Si", 0.8332, 0.4999, 0.0564], ["Si", 0.0009, 0.8337, 0.056], ["Si", 0.0, 0.3339, 0.0554], ["C", 0.1667, 0.5, 0.0701], ["C", 0.3333, 0.8333, 0.0701], ["C", 0.1667, 1.0, 0.0701], ["C", 0.3333, 0.3333, 0.0701], ["C", 0.5, 0.6667, 0.0701], ["C", 0.5, 0.1667, 0.0701], ["C", 0.6667, 0.5, 0.0701], ["C", 0.8333, 0.8333, 0.0701], ["C", 0.6667, 1.0, 0.0701], ["C", 0.8333, 0.3333, 0.0701], ["C", 0.0, 0.6667, 0.0701], ["C", 0.0, 0.1667, 0.0701], ["Si", 0.1667, 0.5, 0.1124], ["Si", 0.3333, 0.8333, 0.1124], ["Si", 0.1667, 1.0, 0.1124], ["Si", 0.3333, 0.3333, 0.1124], ["Si", 0.5, 0.6667, 0.1124], ["Si", 0.5, 0.1667, 0.1124], ["Si", 0.6667, 0.5, 0.1124], ["Si", 0.8333, 0.8333, 0.1124], ["Si", 0.6667, 1.0, 0.1124], ["Si", 0.8333, 0.3333, 0.1124], ["Si", 0.0, 0.6667, 0.1124], ["Si", 0.0, 0.1667, 0.1124], ["C", 0.1667, 0.6667, 0.1265], ["C", 0.3333, 0.0, 0.1265], ["C", 0.1667, 0.1667, 0.1265], ["C", 0.3333, 0.5, 0.1265], ["C", 0.5, 0.8333, 0.1265], ["C", 0.5, 0.3333, 0.1265], ["C", 0.6667, 0.6667, 0.1265], ["C", 0.8333, 0.0, 0.1265], ["C", 0.6667, 0.1667, 0.1265], ["C", 0.8333, 0.5, 0.1265], ["C", 0.0, 0.8333, 0.1265], ["C", 0.0, 0.3333, 0.1265], ["Si", 0.1667, 0.6667, 0.1686], ["Si", 0.3333, 0.0, 0.1686], ["Si", 0.1667, 0.1667, 0.1686], ["Si", 0.3333, 0.5, 0.1686], ["Si", 0.5, 0.8333, 0.1686], ["Si", 0.5, 0.3333, 0.1686], ["Si", 0.6667, 0.6667, 0.1686], ["Si", 0.8333, 0.0, 0.1686], ["Si", 0.6667, 0.1667, 0.1686], ["Si", 0.8333, 0.5, 0.1686], ["Si", 0.0, 0.8333, 0.1686], ["Si", 0.0, 0.3333, 0.1686], ["C", 1.0, 0.5, 0.1826], ["C", 0.1667, 0.8333, 0.1826], ["C", 0.0, 0.0, 0.1826], ["C", 0.1667, 0.3333, 0.1826], ["C", 0.3333, 0.6667, 0.1826], ["C", 0.3333, 0.1667, 0.1826], ["C", 0.5, 0.5, 0.1826], ["C", 0.6667, 0.8333, 0.1826], ["C", 0.5, 1.0, 0.1826], ["C", 0.6667, 0.3333, 0.1826], ["C", 0.8333, 0.6667, 0.1826], ["C", 0.8333, 0.1667, 0.1826], ["Si", 1.0, 0.5, 0.2248], ["Si", 0.1667, 0.8333, 0.2248], ["Si", 0.0, 0.0, 0.2248], ["Si", 0.1667, 0.3333, 0.2248], ["Si", 0.3333, 0.6667, 0.2248], ["Si", 0.3333, 0.1667, 0.2248], ["Si", 0.5, 0.5, 0.2248], ["Si", 0.6667, 0.8333, 0.2248], ["Si", 0.5, 1.0, 0.2248], ["Si", 0.6667, 0.3333, 0.2248], ["Si", 0.8333, 0.6667, 0.2248], ["Si", 0.8333, 0.1667, 0.2248], ["C", 0.1667, 0.6667, 0.2389], ["C", 0.3333, 0.0, 0.2389], ["C", 0.1667, 0.1667, 0.2389], ["C", 0.3333, 0.5, 0.2389], ["C", 0.5, 0.8333, 0.2389], ["C", 0.5, 0.3333, 0.2389], ["C", 0.6667, 0.6667, 0.2389], ["C", 0.8333, 0.0, 0.2389], ["C", 0.6667, 0.1667, 0.2389], ["C", 0.8333, 0.5, 0.2389], ["C", 0.0, 0.8333, 0.2389], ["C", 0.0, 0.3333, 0.2389], ["H", 0.1667, 0.6667, 0.2628], ["H", 0.3333, 0.0, 0.2628], ["H", 0.1667, 0.1667, 0.2628], ["H", 0.3333, 0.5, 0.2628], ["H", 0.5, 0.8333, 0.2628], ["H", 0.5, 0.3333, 0.2628], ["H", 0.6667, 0.6667, 0.2628], ["H", 0.8333, 0.0, 0.2628], ["H", 0.6667, 0.1667, 0.2628], ["H", 0.8333, 0.5, 0.2628], ["H", 0.0, 0.8333, 0.2628], ["H", 0.0, 0.3333, 0.2628], ["O", 0.6563, 0.1411, 0.8947], ["Si", 0.4637, 0.0397, 0.8319], ["O", 0.8385, 0.1919, 0.6482], ["O", 0.1885, 0.8836, 0.9618], ["Si", 0.6056, 0.4097, 0.7336], ["O", 0.77, 0.3617, 0.8246], ["O", 0.9801, 0.501, 0.9634], ["O", 0.3284, 0.0623, 0.7039], ["O", 0.2676, 0.5331, 0.7583], ["O", 0.4911, 0.8412, 0.8988], ["O", 0.073, 0.6933, 0.919], ["Si", 0.3616, 0.4921, 0.8219], ["O", 0.4677, 0.6472, 0.802], ["O", 0.5341, 0.4022, 0.8942], ["Si", 0.9254, 0.1317, 0.8797], ["Si", 0.9472, 0.9935, 0.8252], ["O", 0.8544, 0.6954, 0.6487], ["O", 0.2922, 0.9234, 0.8361], ["O", 0.4977, 0.4938, 0.6494], ["Lu", 0.4879, 0.1916, 0.6726], ["O", 0.0659, 0.8323, 0.6952], ["O", 0.9939, 0.0451, 0.8608], ["O", 0.4984, 0.236, 0.7457], ["Lu", 0.6422, 0.1604, 0.941], ["O", 0.3035, 0.7693, 0.7841], ["O", 0.7601, 0.4293, 0.7403], ["Lu", 0.1751, 0.4796, 0.6805], ["Lu", 0.1485, 0.8198, 0.797], ["O", 0.1586, 0.01, 0.9119], ["O", 0.7729, 0.5698, 0.8542], ["Si", 0.3784, 0.6823, 0.7748], ["O", 0.087, 0.46, 0.9159], ["Lu", 0.3072, 0.3615, 0.7535], ["Si", 0.5895, 0.9417, 0.7372], ["O", 0.4744, 0.1695, 0.8536], ["Lu", 0.3246, 0.7987, 0.9294], ["O", 0.9827, 0.9802, 0.9631], ["O", 0.7629, 0.9802, 0.8834], ["O", 0.8492, 0.9059, 0.759], ["Lu", 0.998, 0.3765, 0.8221], ["O", 0.3267, 0.6699, 0.9631], ["Si", 0.8286, 0.5408, 0.8224], ["O", 0.8174, 0.1656, 0.9629], ["Si", 0.6082, 0.9815, 0.8812], ["O", 0.1118, 0.1695, 0.7417], ["O", 0.7446, 0.5631, 0.7954], ["Si", 0.9757, 0.8427, 0.667], ["O", 0.3358, 0.4379, 0.7013], ["O", 0.5098, 0.5141, 0.9639], ["O", 0.672, 0.8473, 0.6498], ["Lu", 0.68, 0.3312, 0.8715], ["O", 0.4613, 0.5344, 0.8548], ["O", 0.0146, 0.9868, 0.6469], ["O", 0.1729, 0.6424, 0.708], ["Si", 0.3882, 0.3973, 0.881], ["Lu", 0.0348, 0.9242, 0.7356], ["Lu", 0.9621, 0.8261, 0.931], ["O", 0.1402, 0.8283, 0.6456], ["O", 0.3463, 0.3671, 0.8002], ["Lu", 0.2222, 0.0538, 0.8616], ["O", 0.764, 0.7143, 0.9078], ["O", 0.0782, 0.9635, 0.8184], ["O", 0.6532, 0.9302, 0.7051], ["Si", 0.9833, 0.5218, 0.9272], ["O", 0.4006, 0.0356, 0.9222], ["O", 0.594, 0.668, 0.6955], ["Lu", 0.6969, 0.2657, 0.7784], ["O", 0.5331, 0.789, 0.7556], ["Si", 0.6994, 0.8327, 0.6848], ["O", 0.7043, 0.0884, 0.7536], ["Lu", 0.001, 0.5417, 0.74], ["O", 0.1569, 0.332, 0.9605], ["O", 0.3103, 0.6682, 0.651], ["O", 0.9504, 0.1315, 0.8089], ["Si", 0.2706, 0.0386, 0.9392], ["Lu", 0.924, 0.1373, 0.7624], ["O", 0.7063, 0.3372, 0.6501], ["O", 0.554, 0.5095, 0.7496], ["O", 0.4984, 0.9737, 0.9659], ["Lu", 0.6916, 0.713, 0.8651], ["O", 0.5639, 0.4043, 0.6978], ["Lu", 0.69, 0.7136, 0.7792], ["O", 0.5176, 0.0939, 0.7987], ["O", 0.5661, 0.9791, 0.8463], ["O", 0.9135, 0.2556, 0.8622], ["O", 0.9196, 0.3678, 0.6964], ["O", 0.9931, 0.4861, 0.6463], ["Si", 0.8606, 0.342, 0.663], ["O", 0.1552, 0.3349, 0.6471], ["O", 0.0229, 0.192, 0.9098], ["O", 0.649, 0.3363, 0.9645], ["Si", 0.4901, 0.5039, 0.6853], ["O", 0.934, 0.3502, 0.774], ["O", 0.3021, 0.4176, 0.9089], ["Si", 0.3766, 0.0615, 0.7382], ["O", 0.2437, 0.0002, 0.7604], ["O", 0.2773, 0.2657, 0.8616], ["Lu", 0.6579, 0.5128, 0.9345], ["O", 0.3257, 0.1696, 0.9631], ["O", 0.3347, 0.1798, 0.6464], ["Lu", 0.2664, 0.8311, 0.6824], ["O", 0.7896, 0.842, 0.8245], ["O", 0.4754, 0.0052, 0.6506], ["O", 0.4472, 0.9574, 0.7314], ["O", 0.0009, 0.6057, 0.8186], ["O", 0.8637, 0.8699, 0.6916], ["O", 0.2158, 0.4902, 0.8297], ["Si", 0.1416, 0.3475, 0.9246], ["O", 0.8348, 0.6637, 0.9643], ["O", 0.8169, 0.4368, 0.914], ["O", 0.0097, 0.7291, 0.757]]}, "structure_after_r2scan": {"lattice_angstrom": [[9.228, 5.328, 0.0], [-9.228, 5.328, 0.0], [0.0, 0.0, 44.797]], "sites_fractional": [["Si", 0.0034, 0.5002, 0.6094], ["Si", 0.1629, 0.833, 0.6094], ["Si", 0.0055, 0.9997, 0.611], ["Si", 0.1652, 0.3308, 0.6116], ["Si", 0.3309, 0.6653, 0.614], ["Si", 0.3317, 0.1669, 0.6109], ["Si", 0.4999, 0.4988, 0.6127], ["Si", 0.6688, 0.8351, 0.6135], ["Si", 0.4949, 0.9975, 0.6134], ["Si", 0.6756, 0.3347, 0.6114], ["Si", 0.838, 0.6713, 0.6117], ["Si", 0.836, 0.1679, 0.6112], ["C", 0.1686, 0.6673, 0.5974], ["C", 0.3325, 0.9996, 0.5973], ["C", 0.1674, 0.1671, 0.5969], ["C", 0.3347, 0.5007, 0.5988], ["C", 0.4999, 0.8328, 0.5999], ["C", 0.5055, 0.3347, 0.5988], ["C", 0.6672, 0.6671, 0.5993], ["C", 0.8355, 0.0005, 0.599], ["C", 0.6654, 0.1638, 0.5984], ["C", 0.836, 0.5028, 0.5979], ["C", 0.9988, 0.8329, 0.5955], ["C", 0.0001, 0.3327, 0.5963], ["Si", 0.1674, 0.6665, 0.5554], ["Si", 0.3333, 0.9999, 0.5555], ["Si", 0.1665, 0.1664, 0.5553], ["Si", 0.3338, 0.5005, 0.5562], ["Si", 0.4997, 0.8329, 0.5566], ["Si", 0.5015, 0.3337, 0.5559], ["Si", 0.6665, 0.6669, 0.5563], ["Si", 0.8337, 0.0001, 0.556], ["Si", 0.6658, 0.1657, 0.5558], ["Si", 0.8334, 0.5005, 0.5554], ["Si", 0.9996, 0.8332, 0.5547], ["Si", 0.0001, 0.3328, 0.555], ["C", 0.1667, 0.5, 0.5416], ["C", 0.3333, 0.8333, 0.5416], ["C", 0.1667, 1.0, 0.5416], ["C", 0.3333, 0.3333, 0.5416], ["C", 0.5, 0.6667, 0.5416], ["C", 0.5, 0.1667, 0.5416], ["C", 0.6667, 0.5, 0.5416], ["C", 0.8333, 0.8333, 0.5416], ["C", 0.6667, 1.0, 0.5416], ["C", 0.8333, 0.3333, 0.5416], ["C", 0.0, 0.6667, 0.5416], ["C", 0.0, 0.1667, 0.5416], ["Si", 0.1667, 0.5, 0.4993], ["Si", 0.3333, 0.8333, 0.4993], ["Si", 0.1667, 1.0, 0.4993], ["Si", 0.3333, 0.3333, 0.4993], ["Si", 0.5, 0.6667, 0.4993], ["Si", 0.5, 0.1667, 0.4993], ["Si", 0.6667, 0.5, 0.4993], ["Si", 0.8333, 0.8333, 0.4993], ["Si", 0.6667, 1.0, 0.4993], ["Si", 0.8333, 0.3333, 0.4993], ["Si", 0.0, 0.6667, 0.4993], ["Si", 0.0, 0.1667, 0.4993], ["C", 0.1667, 0.6667, 0.4853], ["C", 0.3333, 0.0, 0.4853], ["C", 0.1667, 0.1667, 0.4853], ["C", 0.3333, 0.5, 0.4853], ["C", 0.5, 0.8333, 0.4853], ["C", 0.5, 0.3333, 0.4853], ["C", 0.6667, 0.6667, 0.4853], ["C", 0.8333, 0.0, 0.4853], ["C", 0.6667, 0.1667, 0.4853], ["C", 0.8333, 0.5, 0.4853], ["C", 0.0, 0.8333, 0.4853], ["C", 0.0, 0.3333, 0.4853], ["Si", 0.1667, 0.6667, 0.4431], ["Si", 0.3333, 0.0, 0.4431], ["Si", 0.1667, 0.1667, 0.4431], ["Si", 0.3333, 0.5, 0.4431], ["Si", 0.5, 0.8333, 0.4431], ["Si", 0.5, 0.3333, 0.4431], ["Si", 0.6667, 0.6667, 0.4431], ["Si", 0.8333, 0.0, 0.4431], ["Si", 0.6667, 0.1667, 0.4431], ["Si", 0.8333, 0.5, 0.4431], ["Si", 0.0, 0.8333, 0.4431], ["Si", 0.0, 0.3333, 0.4431], ["C", 1.0, 0.5, 0.4292], ["C", 0.1667, 0.8333, 0.4292], ["C", 0.0, 0.0, 0.4292], ["C", 0.1667, 0.3333, 0.4292], ["C", 0.3333, 0.6667, 0.4292], ["C", 0.3333, 0.1667, 0.4292], ["C", 0.5, 0.5, 0.4292], ["C", 0.6667, 0.8333, 0.4292], ["C", 0.5, 1.0, 0.4292], ["C", 0.6667, 0.3333, 0.4292], ["C", 0.8333, 0.6667, 0.4292], ["C", 0.8333, 0.1667, 0.4292], ["Si", 1.0, 0.5, 0.3869], ["Si", 0.1667, 0.8333, 0.3869], ["Si", 0.0, 0.0, 0.3869], ["Si", 0.1667, 0.3333, 0.3869], ["Si", 0.3333, 0.6667, 0.3869], ["Si", 0.3333, 0.1667, 0.3869], ["Si", 0.5, 0.5, 0.3869], ["Si", 0.6667, 0.8333, 0.3869], ["Si", 0.5, 1.0, 0.3869], ["Si", 0.6667, 0.3333, 0.3869], ["Si", 0.8333, 0.6667, 0.3869], ["Si", 0.8333, 0.1667, 0.3869], ["C", 0.1667, 0.6667, 0.3728], ["C", 0.3333, 0.0, 0.3728], ["C", 0.1667, 0.1667, 0.3728], ["C", 0.3333, 0.5, 0.3728], ["C", 0.5, 0.8333, 0.3728], ["C", 0.5, 0.3333, 0.3728], ["C", 0.6667, 0.6667, 0.3728], ["C", 0.8333, 0.0, 0.3728], ["C", 0.6667, 0.1667, 0.3728], ["C", 0.8333, 0.5, 0.3728], ["C", 0.0, 0.8333, 0.3728], ["C", 0.0, 0.3333, 0.3728], ["H", 0.1667, 0.6667, 0.349], ["H", 0.3333, 0.0, 0.349], ["H", 0.1667, 0.1667, 0.349], ["H", 0.3333, 0.5, 0.349], ["H", 0.5, 0.8333, 0.349], ["H", 0.5, 0.3333, 0.349], ["H", 0.6667, 0.6667, 0.349], ["H", 0.8333, 0.0, 0.349], ["H", 0.6667, 0.1667, 0.349], ["H", 0.8333, 0.5, 0.349], ["H", 0.0, 0.8333, 0.349], ["H", 0.0, 0.3333, 0.349], ["Si", 0.9962, 0.4997, 0.9993], ["Si", 0.1709, 0.8417, 0.9995], ["Si", 0.9964, 0.9959, 0.9983], ["Si", 0.1638, 0.3321, 0.9974], ["Si", 0.3297, 0.6622, 0.9989], ["Si", 0.332, 0.1686, 0.0001], ["Si", 0.4973, 0.5005, 0.9992], ["Si", 0.6658, 0.8329, 0.0079], ["Si", 0.4996, 0.9951, 0.0013], ["Si", 0.6617, 0.3331, 0.0009], ["Si", 0.836, 0.666, 0.0006], ["Si", 0.831, 0.1679, 0.9987], ["C", 0.1652, 0.6694, 0.0125], ["C", 0.3355, 0.0028, 0.0143], ["C", 0.1631, 0.1656, 0.0126], ["C", 0.3296, 0.4972, 0.0131], ["C", 0.4966, 0.8279, 0.0152], ["C", 0.4965, 0.3342, 0.0143], ["C", 0.6675, 0.6664, 0.0142], ["C", 0.8329, 0.0015, 0.0137], ["C", 0.6645, 0.166, 0.0141], ["C", 0.8308, 0.4983, 0.0145], ["C", 0.0015, 0.8337, 0.0139], ["C", 0.9995, 0.3338, 0.0128], ["Si", 0.1659, 0.667, 0.0554], ["Si", 0.3337, 0.0009, 0.0562], ["Si", 0.1661, 0.1667, 0.0553], ["Si", 0.3318, 0.4985, 0.0554], ["Si", 0.4988, 0.832, 0.0573], ["Si", 0.4986, 0.333, 0.0561], ["Si", 0.6667, 0.666, 0.0569], ["Si", 0.8341, 0.001, 0.0566], ["Si", 0.6664, 0.1671, 0.0561], ["Si", 0.8333, 0.4995, 0.0562], ["Si", 0.0011, 0.8333, 0.0559], ["Si", 0.0001, 0.3336, 0.0553], ["C", 0.1667, 0.5, 0.0701], ["C", 0.3333, 0.8333, 0.0701], ["C", 0.1667, 1.0, 0.0701], ["C", 0.3333, 0.3333, 0.0701], ["C", 0.5, 0.6667, 0.0701], ["C", 0.5, 0.1667, 0.0701], ["C", 0.6667, 0.5, 0.0701], ["C", 0.8333, 0.8333, 0.0701], ["C", 0.6667, 1.0, 0.0701], ["C", 0.8333, 0.3333, 0.0701], ["C", 0.0, 0.6667, 0.0701], ["C", 0.0, 0.1667, 0.0701], ["Si", 0.1667, 0.5, 0.1124], ["Si", 0.3333, 0.8333, 0.1124], ["Si", 0.1667, 1.0, 0.1124], ["Si", 0.3333, 0.3333, 0.1124], ["Si", 0.5, 0.6667, 0.1124], ["Si", 0.5, 0.1667, 0.1124], ["Si", 0.6667, 0.5, 0.1124], ["Si", 0.8333, 0.8333, 0.1124], ["Si", 0.6667, 1.0, 0.1124], ["Si", 0.8333, 0.3333, 0.1124], ["Si", 0.0, 0.6667, 0.1124], ["Si", 0.0, 0.1667, 0.1124], ["C", 0.1667, 0.6667, 0.1265], ["C", 0.3333, 0.0, 0.1265], ["C", 0.1667, 0.1667, 0.1265], ["C", 0.3333, 0.5, 0.1265], ["C", 0.5, 0.8333, 0.1265], ["C", 0.5, 0.3333, 0.1265], ["C", 0.6667, 0.6667, 0.1265], ["C", 0.8333, 0.0, 0.1265], ["C", 0.6667, 0.1667, 0.1265], ["C", 0.8333, 0.5, 0.1265], ["C", 0.0, 0.8333, 0.1265], ["C", 0.0, 0.3333, 0.1265], ["Si", 0.1667, 0.6667, 0.1686], ["Si", 0.3333, 0.0, 0.1686], ["Si", 0.1667, 0.1667, 0.1686], ["Si", 0.3333, 0.5, 0.1686], ["Si", 0.5, 0.8333, 0.1686], ["Si", 0.5, 0.3333, 0.1686], ["Si", 0.6667, 0.6667, 0.1686], ["Si", 0.8333, 0.0, 0.1686], ["Si", 0.6667, 0.1667, 0.1686], ["Si", 0.8333, 0.5, 0.1686], ["Si", 0.0, 0.8333, 0.1686], ["Si", 0.0, 0.3333, 0.1686], ["C", 1.0, 0.5, 0.1826], ["C", 0.1667, 0.8333, 0.1826], ["C", 0.0, 0.0, 0.1826], ["C", 0.1667, 0.3333, 0.1826], ["C", 0.3333, 0.6667, 0.1826], ["C", 0.3333, 0.1667, 0.1826], ["C", 0.5, 0.5, 0.1826], ["C", 0.6667, 0.8333, 0.1826], ["C", 0.5, 1.0, 0.1826], ["C", 0.6667, 0.3333, 0.1826], ["C", 0.8333, 0.6667, 0.1826], ["C", 0.8333, 0.1667, 0.1826], ["Si", 1.0, 0.5, 0.2248], ["Si", 0.1667, 0.8333, 0.2248], ["Si", 0.0, 0.0, 0.2248], ["Si", 0.1667, 0.3333, 0.2248], ["Si", 0.3333, 0.6667, 0.2248], ["Si", 0.3333, 0.1667, 0.2248], ["Si", 0.5, 0.5, 0.2248], ["Si", 0.6667, 0.8333, 0.2248], ["Si", 0.5, 1.0, 0.2248], ["Si", 0.6667, 0.3333, 0.2248], ["Si", 0.8333, 0.6667, 0.2248], ["Si", 0.8333, 0.1667, 0.2248], ["C", 0.1667, 0.6667, 0.2389], ["C", 0.3333, 0.0, 0.2389], ["C", 0.1667, 0.1667, 0.2389], ["C", 0.3333, 0.5, 0.2389], ["C", 0.5, 0.8333, 0.2389], ["C", 0.5, 0.3333, 0.2389], ["C", 0.6667, 0.6667, 0.2389], ["C", 0.8333, 0.0, 0.2389], ["C", 0.6667, 0.1667, 0.2389], ["C", 0.8333, 0.5, 0.2389], ["C", 0.0, 0.8333, 0.2389], ["C", 0.0, 0.3333, 0.2389], ["H", 0.1667, 0.6667, 0.2628], ["H", 0.3333, 0.0, 0.2628], ["H", 0.1667, 0.1667, 0.2628], ["H", 0.3333, 0.5, 0.2628], ["H", 0.5, 0.8333, 0.2628], ["H", 0.5, 0.3333, 0.2628], ["H", 0.6667, 0.6667, 0.2628], ["H", 0.8333, 0.0, 0.2628], ["H", 0.6667, 0.1667, 0.2628], ["H", 0.8333, 0.5, 0.2628], ["H", 0.0, 0.8333, 0.2628], ["H", 0.0, 0.3333, 0.2628], ["O", 0.6702, 0.1366, 0.8947], ["Si", 0.477, 0.0303, 0.8323], ["O", 0.84, 0.1892, 0.6479], ["O", 0.1922, 0.8801, 0.9616], ["Si", 0.6164, 0.4017, 0.7332], ["O", 0.7828, 0.3531, 0.8253], ["O", 0.9853, 0.4993, 0.9634], ["O", 0.3358, 0.0497, 0.7044], ["O", 0.283, 0.5264, 0.7594], ["O", 0.502, 0.8406, 0.9002], ["O", 0.077, 0.6876, 0.9185], ["Si", 0.3755, 0.4835, 0.8222], ["O", 0.4833, 0.6392, 0.8029], ["O", 0.5399, 0.3917, 0.8949], ["Si", 0.9374, 0.1212, 0.8802], ["Si", 0.9628, 0.9845, 0.8258], ["O", 0.8569, 0.6908, 0.6483], ["O", 0.3064, 0.9121, 0.8369], ["O", 0.4994, 0.4912, 0.6495], ["Lu", 0.4893, 0.1835, 0.6722], ["O", 0.069, 0.82, 0.695], ["O", 0.0047, 0.0324, 0.8617], ["O", 0.5095, 0.2279, 0.7454], ["Lu", 0.6472, 0.1578, 0.9407], ["O", 0.3208, 0.7634, 0.7856], ["O", 0.7708, 0.4207, 0.7396], ["Lu", 0.1813, 0.4719, 0.6802], ["Lu", 0.1624, 0.8106, 0.7975], ["O", 0.1619, 0.004, 0.9122], ["O", 0.7846, 0.5628, 0.854], ["Si", 0.3943, 0.6757, 0.7757], ["O", 0.0908, 0.4524, 0.9158], ["Lu", 0.3213, 0.3543, 0.7539], ["Si", 0.6016, 0.934, 0.7379], ["O", 0.4857, 0.1598, 0.8539], ["Lu", 0.3321, 0.7974, 0.9299], ["O", 0.9829, 0.9756, 0.963], ["O", 0.774, 0.9712, 0.8841], ["O", 0.8648, 0.8972, 0.7593], ["Lu", 0.0111, 0.3666, 0.8224], ["O", 0.3297, 0.6661, 0.9633], ["Si", 0.842, 0.5318, 0.8226], ["O", 0.8196, 0.1619, 0.9631], ["Si", 0.6214, 0.976, 0.8818], ["O", 0.1262, 0.1625, 0.7422], ["O", 0.7596, 0.5527, 0.7952], ["Si", 0.9839, 0.8372, 0.6662], ["O", 0.344, 0.4325, 0.7015], ["O", 0.5126, 0.5116, 0.9638], ["O", 0.6748, 0.8425, 0.6501], ["Lu", 0.6879, 0.326, 0.8717], ["O", 0.4709, 0.524, 0.8554], ["O", 0.0173, 0.9828, 0.6468], ["O", 0.1827, 0.6355, 0.7082], ["Si", 0.3949, 0.3879, 0.8816], ["Lu", 0.0488, 0.9154, 0.7356], ["Lu", 0.9659, 0.8212, 0.9312], ["O", 0.1402, 0.8268, 0.6455], ["O", 0.3643, 0.3597, 0.8006], ["Lu", 0.2356, 0.0425, 0.8626], ["O", 0.7696, 0.705, 0.9075], ["O", 0.0936, 0.9536, 0.8196], ["O", 0.6647, 0.9251, 0.7056], ["Si", 0.9889, 0.5165, 0.9271], ["O", 0.4051, 0.0347, 0.9214], ["O", 0.6037, 0.6628, 0.6957], ["Lu", 0.7093, 0.2594, 0.7787], ["O", 0.548, 0.7818, 0.7563], ["Si", 0.7085, 0.8276, 0.6846], ["O", 0.7172, 0.08, 0.7545], ["Lu", 0.0121, 0.5331, 0.74], ["O", 0.1612, 0.3297, 0.9607], ["O", 0.3109, 0.663, 0.6508], ["O", 0.9684, 0.1225, 0.809], ["Si", 0.275, 0.0347, 0.9393], ["Lu", 0.9375, 0.1276, 0.7627], ["O", 0.7083, 0.3338, 0.6503], ["O", 0.5668, 0.5016, 0.7498], ["O", 0.4999, 0.9716, 0.9657], ["Lu", 0.7021, 0.7049, 0.8648], ["O", 0.5711, 0.3982, 0.6976], ["Lu", 0.7052, 0.7062, 0.7796], ["O", 0.5316, 0.0873, 0.7992], ["O", 0.5798, 0.9704, 0.8468], ["O", 0.9285, 0.2441, 0.8619], ["O", 0.9263, 0.3627, 0.6961], ["O", 0.9949, 0.4838, 0.6464], ["Si", 0.8641, 0.3391, 0.6629], ["O", 0.155, 0.3276, 0.6469], ["O", 0.0313, 0.1842, 0.9105], ["O", 0.651, 0.3316, 0.9645], ["Si", 0.4984, 0.4994, 0.6854], ["O", 0.9459, 0.3408, 0.7743], ["O", 0.3079, 0.4112, 0.909], ["Si", 0.388, 0.0521, 0.7386], ["O", 0.2567, 0.9914, 0.7611], ["O", 0.2863, 0.2541, 0.8625], ["Lu", 0.6615, 0.5071, 0.9352], ["O", 0.328, 0.1655, 0.963], ["O", 0.336, 0.1753, 0.6467], ["Lu", 0.2702, 0.8217, 0.6815], ["O", 0.8048, 0.8335, 0.8244], ["O", 0.4762, 0.9987, 0.6502], ["O", 0.4596, 0.9497, 0.7325], ["O", 0.0146, 0.5967, 0.8193], ["O", 0.8726, 0.8658, 0.6912], ["O", 0.2291, 0.48, 0.8299], ["Si", 0.1474, 0.3418, 0.9248], ["O", 0.8372, 0.6606, 0.9644], ["O", 0.8217, 0.4293, 0.9144], ["O", 0.0241, 0.7212, 0.7574]]}, "definitions": "The barrier for holes is the channel's valence edge less the insulator's, and that for electrons is the insulator's conduction edge less the channel's. By our own rule, the glass's valence edge passes over one filled level for every 20 anions, which in oxides usually puts it 0.2 to 0.7 eV under the highest, and with nitrogen can put it further. Its conduction edge passes over up to as many empty levels that are spread over fewer than ten atoms.", "run_times": ["r²SCAN and HSE06 on the channel's crystal (8 atoms): 8 s on 16 vCPUs (Intel Xeon).", "melt, quench and vibrations of the glass with PET-MAD, 6 runs (110 atoms): 1,744 to 3,877 s each on 4 vCPUs (AMD EPYC).", "r²SCAN relaxation of the glass in the DFT code, 6 runs (110 atoms): 116 to 485 s each on 16 vCPUs (AMD EPYC, Intel Xeon).", "levels of the glass in the DFT code, once with HSE06 and twice with dielectric-dependent PBE0, 6 runs (110 atoms): 393 to 853 s each on 16 vCPUs (AMD EPYC, Intel Xeon).", "melt and quench of the insulator on the channel with PET-MAD, 10 runs (279 atoms): 1,204 to 2,009 s each on 16 vCPUs (AMD EPYC).", "r²SCAN relaxation of the stack in the DFT code, 10 runs (375 atoms): 224 to 654 s each on 16 vCPUs (AMD EPYC, Intel Xeon)."]}